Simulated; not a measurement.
{"formula": "Ti2Fe2Co2InGa", "space_group": "P-4m2", "property": "optical response and colour of a metal", "method": {"name": "r²SCAN", "program": "dft", "known_error": "In our tests on 21 metals, its reflectance near 633 nm missed the measured one by 4 percentage points in the median, but by 19 to 28 in copper, TiN and AuAl₂, and in an earlier test by 38 in VN."}, "notes": ["The spectrum is that of independent particles, without local fields or spin–orbit coupling. The free electrons' damping isn't calculated, but taken as 0.1 eV. The transitions between bands are smeared by 0.1 eV, and their lifetimes, which would smooth peaks and dips, are left out.", "A reflectance is a flat surface's at normal incidence, and the colour is that of its mirror reflection in daylight. They and ε are means over polarisations. The film is free-standing and has that mean ε, and the sunlight is AM1.5G. The sphere is far smaller than the wavelength, and a value for a range is a mean over photon energy. The dip is the lowest clear local minimum from 390 to 750 nm, and its place is only rough.", "These are the figures of the magnetic order that is given, and can change much with that order. The plasma energy and colour can be far off if the moments are false.", "The lowest plasmon is taken as the first energy at which ε₁ rises through zero with an ε₂ under 2, or under 5 if that zero is sharp. The strongest peak of energy loss can lie far higher. Over 8 eV ε₁ often grazes zero, so the plasmon can be many eV wide, and another zero could have counted. Its energy hasn't been tested against measurement.", "The remaining notes are on the crystal's structure and ground state.", "r²SCAN puts the magnetic metals Cr, Fe and Co too low in energy beside many of their compounds, so one that has been made can seem unstable, most of all where that element is among its competing phases.", "r²SCAN can give a metal moments that are too large, or that the real one lacks, and can choose the wrong order."], "values": {"unscreened_plasma_energy_of_free_electrons_eV": 2.24, "least_unscreened_plasma_energy_over_polarisations_eV": 1.63, "polarisation_of_plasmon_and_onset": "across c", "lowest_plasmon_eV": 15.08, "interband_onset_eV": null, "reflectance_percent": {"450 nm": 54, "550 nm": 48, "633 nm": 45, "650 nm": 45}, "permittivity_at_633_nm": {"ε1": 9.9, "ε2": 16}, "dip_in_reflectance": {"wavelength_nm": 650, "reflectance_percent": 45}, "interband_ε2": {"0.5 eV": 93, "0.75 eV": 52, "1 eV": 35, "1.25 eV": 26, "1.5 eV": 18, "2 eV": 17, "3 eV": 20, "5 eV": 8.9}, "colour_CIELAB": {"L*": 75, "a*": 0, "b*": -5, "C*": 5}, "sunlight_absorbed_by_an_opaque_piece_percent": 45, "daylight_through_a_10_nm_film_percent": 22, "width_of_hyperbolic_range_eV": 0.0, "absorption_of_a_small_sphere_in_water_um2_per_um3": {"400 to 700 nm": 11, "700 to 1350 nm": 5.6}, "mean_interband_ε2_from_800_to_2500_nm": 39}, "structure": {"cell": {"a": 4.274, "c": 5.884}, "sites": [["Ti", "1a", 0, 0, 0], ["Ti", "1c", 0.5, 0.5, 0.5], ["Fe", "2g", 0, 0.5, 0.2617], ["Co", "2g", 0, 0.5, 0.7367], ["In", "1b", 0.5, 0.5, 0], ["Ga", "1d", 0, 0, 0.5]], "relaxed_in": "r²SCAN", "starting_structure": "a calculated one from the Open Quantum Materials Database"}, "ground_state": {"method": "r²SCAN", "program": "dft", "energy_above_hull_meV_per_atom": 137, "magnetic_order": "antiferromagnetic"}, "notes_on_the_results": {"notes": ["The free electrons' plasma energy is 2.24 eV (2.5 across c and 1.6 along c). The plasmon is given for light polarised across c, where the crystal conducts best. That polarisation's ε₁ first rises through zero at 0.18 eV, but with an ε₂ of 188 that is too damped to count as a plasmon. The lowest zero that is sharp, or has little loss, is the plasmon at 15.08 eV.", "Up to 8 eV, the mean ε₂ of the transitions between bands has a local peak of 23 at 2.7 eV. For light polarised across c, the ε₂ of the transitions between bands is already over 1 at 0.3 eV, the lowest energy that is looked at, so no onset is given. A clear window, in which it stays under 1 just above the plasmon, is looked for only where the plasmon lies under 5 eV.", "At 633 nm, depending on the polarisation, it reflects 42% across c and 52% along c, a contrast of 9 points by the unrounded values.", "The absorption of a small sphere of it in water has no strong, clear peak between 0.5 and 5 eV, but rises to 59 μm² per μm³ by 5 eV. The sphere's plasmon needs ε₁ near −3.5 and a small ε₂.", "From 0.44 eV to 1.73 eV, ε₁ is negative for one polarisation and positive for another, and that is the widest of several such stretches. But to count as hyperbolic it has to be larger in size than ε₂ in both, and no such range is 0.05 eV wide. Within that stretch it comes nearest at 0.92 eV, where ε is −17 + 44i across c and 20 + 30i along c."]}, "run_times": {"this_property": ["r²SCAN single point with independent-particle optics (8 atoms, 864 k-points, 125 bands, k·p interpolation between the k-points, spin-polarised): 1.9 min on 16 vCPUs (AMD EPYC)."]}}